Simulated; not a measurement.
{"formula": "Y8SiAs4S3", "space_group": "R-3m", "property": "surface energy and work function", "of": {"face": "(0 1 -1 2)", "terminations": ["Y4SiAs2S, with Y4As2S2 at 2.86 Å beneath it as cut", "Y4As2S2, with Y4SiAs2S at 2.86 Å beneath it as cut"]}, "method": {"name": "r²SCAN on a slab", "program": "dft", "known_error": "In our r²SCAN tests, work functions were 0.2 eV too low on average and up to 0.7 (37 faces of 16 crystals), and five elements' mean surface energies within 21% of measurement; compounds' are untested."}, "notes": ["The surface stress is rough: in our test on one face of a metal, it went from 0.8 to 1.9 N/m with the mesh and the thickness.", "The cut breaks 6.1 Y–As (2.85 to 2.89 Å), 4.6 Y–S (2.87 to 2.88 Å) and 1.5 Y–Si (2.84 Å) bonds per nm², for the two new faces together.", "The slab's two sides differ, so its energy and stress are their means, and any pair of numbers is in the order of the terminations.", "The slab is bare and stoichiometric. A learned potential (PET-OMat) chose its cut and starting positions, from which r²SCAN relaxed it, with its middle held. A reconstruction may have been missed, and no other thickness was tried."], "structure": {"cell": {"a": 8.109, "c": 19.811}, "sites": [["Y", "6c", 0, 0, 0.249], ["Y", "18h", 0.1651, 0.8349, 0.0826], ["Si", "3a", 0, 0, 0], ["As", "3b", 0, 0, 0.5], ["As", "9d", 0.5, 0, 0.5], ["S", "9e", 0.5, 0, 0]], "relaxed_in": "r²SCAN", "starting_structure": "a calculated one from the Alexandria database", "slab": {"atoms": 32, "thickness_A": 11.5, "surface_cell": {"a": 8.09, "b": 8.11, "gamma": 90.0}}}, "values": {"mean_surface_energy_J_per_m2": 0.73, "work_function_eV": [3.49, 2.88], "mean_tensile_surface_stress_averaged_over_directions_N_per_m": 1.4, "outer_atoms_move_out_from_slab_middle_A": [{"Y": -0.11, "Si": 0.12, "As": 0.08, "S": -0.07}, {"Y": -0.14, "S": 0.04, "As": 0.16}]}, "ground_state": {"method": "r²SCAN", "program": "dft", "energy_above_hull_meV_per_atom": 11, "magnetic_order": "none"}, "run_times": {"this_property": ["The learned potential PET-OMat, first guess at the structure, which DFT may not use (16 atoms): 12 s on 4 vCPUs (AMD EPYC).", "The learned potential PET-OMat, screening and relaxations of candidate slabs, 3 runs (at most 112 atoms): from 23 s (1 face) to 75 s (12 faces) on 16 vCPUs (Intel Xeon), summing to 2.0 min.", "r²SCAN relaxation in a fixed cell, 5 runs (32 atoms, 25 k-points, cell with vacuum): from 48 s to 2.5 min (both of those: 6 steps) on 16 vCPUs, summing to 7.6 min.", "r²SCAN single point, 8 runs: from 15 s (16 atoms, 490 k-points) to 2.5 min (32 atoms, 49 k-points, cell with vacuum) on 16 vCPUs, summing to 8.1 min.", "Together these used 4.7 vCPU-hours.", "These runs were for 5 cuts of its faces together."]}}